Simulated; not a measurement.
{"formula": "Y6RhPt5", "space_group": "Immm", "property": "Bader charges", "method": {"name": "r²SCAN, with Bader's analysis of the density", "program": "our DFT code", "known_error": "In our tests on over 100 crystals, our DFT code's and VASP's mean charges of an element differed by 0.01 e in the median, and by about 0.3 e at most, in perchlorates, where our DFT code's match a calculation with all the electrons."}, "notes": ["Sites are numbered by element in the order of the structure's list, and are given only where an element's atoms differ by 0.05 e or more.", "A Bader charge is not an oxidation state: in a salt it's usually smaller, and in an alloy it also counts how the atoms share the space.", "Our own script averages the atoms' charges, and gives any maximum of the density on a bond between two like atoms of a non-metal or metalloid to those atoms.", "Electrons between the atoms, as in an electride, count as an atom's unless the density has a maximum there.", "The values leave out spin–orbit coupling."], "values": {"mean_charges_e": {"Y": 1.73, "Rh": -1.51, "Pt": -1.78}, "charges_of_unlike_sites_e": {"Pt1": -1.8, "Pt2": -1.8, "Pt3": -1.75}, "mean_basin_volumes_Å3": {"Y": 14.4, "Rh": 25.5, "Pt": 27.9}}, "structure": {"cell": {"a": 4.909, "b": 6.941, "c": 14.76}, "sites": [["Y", "4g", 0, 0.2494, 0], ["Y", "8l", 0, 0.2506, 0.334], ["Rh", "2b", 0, 0.5, 0.5], ["Pt", "2c", 0.5, 0.5, 0], ["Pt", "4i", 0, 0, 0.1619], ["Pt", "4j", 0.5, 0, 0.3308]], "relaxed_in": "r²SCAN", "starting_structure": "a calculated one from the Alexandria database"}, "ground_state": {"method": "r²SCAN", "program": "our DFT code", "energy_above_hull_meV_per_atom": 62, "magnetic_order": "none"}, "run_times": {"this_property": ["Our DFT code, r²SCAN single point with Bader charges (12 atoms, 360 k-points): 24 s on 16 vCPUs (AMD EPYC)."]}}